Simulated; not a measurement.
{"series": "Responses to fields and strains: AlN with n In on cation sites, in a cell of 48 formula units, as a film at +2% strain", "what_changes": "the number n", "about": "These values are gathered from the members' own records, and the series may have further members that aren't given here. A pair of members is compared in the methods that have both. The methods disagree on it if two put it in opposite orders, each by more than any stated margin, and it's otherwise too close to tell if one is within that margin. Signs are counted likewise. A percentage is null where the mean size is within the margin. Agreement between methods doesn't show that they're right.", "quantities": [{"quantity": "the wurtzite phase's static permittivity along c", "methods_and_checks": ["DFT, for one domain at 0 K, from structures that the learned potential PET-MAD proposed. Each functional has its own relaxations. Against measurements, the static permittivity of stress-free cells in r²SCAN+rVV10 had errors of −35 to +15% (9 values) in AlN and its alloys."], "members": [{"member": "n = 0 (Al48N48)", "r²SCAN+rVV10": 9.54, "r²SCAN": 9.54, "PBEsol": 10.27, "LDA": 9.99}, {"member": "n = 4 (Al44In4N48)", "r²SCAN+rVV10": 9.88, "r²SCAN": 9.89, "PBEsol": 10.61, "LDA": 10.3}, {"member": "n = 8 (Al40In8N48)", "r²SCAN+rVV10": 10.21, "r²SCAN": 10.23, "PBEsol": 10.93, "LDA": 10.6}, {"member": "n = 16 (Al32In16N48)", "r²SCAN+rVV10": 10.92, "r²SCAN": 10.96, "PBEsol": 11.7, "LDA": 11.28}], "agreement": {"margin": 0.05, "all methods": {"on_each_member's_sign": {"agree": 4, "disagree": 0}, "on_each_pair's_order": {"agree": 6, "disagree": 0}}, "r²SCAN against r²SCAN+rVV10": {"on_each_member's_sign": {"agree": 4, "disagree": 0}, "on_each_pair's_order": {"agree": 6, "disagree": 0}, "mean_difference": 0.0175, "mean_absolute_difference_as_percent_of_the_mean_size": 0.2, "mean_absolute_difference_in_changes_between_members_as_percent_of_their_mean_size": 2.9}, "PBEsol against r²SCAN+rVV10": {"on_each_member's_sign": {"agree": 4, "disagree": 0}, "on_each_pair's_order": {"agree": 6, "disagree": 0}, "mean_difference": 0.74, "mean_absolute_difference_as_percent_of_the_mean_size": 7.3, "mean_absolute_difference_in_changes_between_members_as_percent_of_their_mean_size": 4.0}, "LDA against r²SCAN+rVV10": {"on_each_member's_sign": {"agree": 4, "disagree": 0}, "on_each_pair's_order": {"agree": 6, "disagree": 0}, "mean_difference": 0.405, "mean_absolute_difference_as_percent_of_the_mean_size": 4.0, "mean_absolute_difference_in_changes_between_members_as_percent_of_their_mean_size": 6.7}}}, {"quantity": "the wurtzite phase's e33, in C/m²", "methods_and_checks": ["DFT, for one domain at 0 K, from structures that the learned potential PET-MAD proposed. Each functional has its own relaxations. Against measurements, the constants e of stress-free cells in r²SCAN+rVV10 had errors of −13 to +24% (14 values) in AlN and its alloys."], "members": [{"member": "n = 0 (Al48N48)", "r²SCAN+rVV10": 1.9, "r²SCAN": 1.85, "PBEsol": 2.0, "LDA": 2.07}, {"member": "n = 4 (Al44In4N48)", "r²SCAN+rVV10": 1.82, "r²SCAN": 1.77, "PBEsol": 1.89, "LDA": 1.95}, {"member": "n = 8 (Al40In8N48)", "r²SCAN+rVV10": 1.74, "r²SCAN": 1.69, "PBEsol": 1.78, "LDA": 1.84}, {"member": "n = 16 (Al32In16N48)", "r²SCAN+rVV10": 1.67, "r²SCAN": 1.61, "PBEsol": 1.66, "LDA": 1.72}], "agreement": {"margin": 0.015, "all methods": {"on_each_member's_sign": {"agree": 4, "disagree": 0}, "on_each_pair's_order": {"agree": 6, "disagree": 0}}, "r²SCAN against r²SCAN+rVV10": {"on_each_member's_sign": {"agree": 4, "disagree": 0}, "on_each_pair's_order": {"agree": 6, "disagree": 0}, "mean_difference": -0.0525, "mean_absolute_difference_as_percent_of_the_mean_size": 2.9, "mean_absolute_difference_in_changes_between_members_as_percent_of_their_mean_size": 3.9}, "PBEsol against r²SCAN+rVV10": {"on_each_member's_sign": {"agree": 4, "disagree": 0}, "on_each_pair's_order": {"agree": 6, "disagree": 0}, "mean_difference": 0.05, "mean_absolute_difference_as_percent_of_the_mean_size": 3.1, "mean_absolute_difference_in_changes_between_members_as_percent_of_their_mean_size": 46.8}, "LDA against r²SCAN+rVV10": {"on_each_member's_sign": {"agree": 4, "disagree": 0}, "on_each_pair's_order": {"agree": 6, "disagree": 0}, "mean_difference": 0.112, "mean_absolute_difference_as_percent_of_the_mean_size": 6.3, "mean_absolute_difference_in_changes_between_members_as_percent_of_their_mean_size": 50.6}}}, {"quantity": "the wurtzite phase's d33 with its plane clamped, in pm/V", "methods_and_checks": ["DFT, for one domain at 0 K, from structures that the learned potential PET-MAD proposed. Each functional has its own relaxations. Against measurements, the constants d of stress-free cells in r²SCAN+rVV10 had errors of −22 to +28% (9 values) in AlN and its alloys."], "members": [{"member": "n = 0 (Al48N48)", "r²SCAN+rVV10": 5.85, "r²SCAN": 5.7, "PBEsol": 6.8, "LDA": 6.71}, {"member": "n = 4 (Al44In4N48)", "r²SCAN+rVV10": 5.76, "r²SCAN": 5.58, "PBEsol": 6.5, "LDA": 6.39}, {"member": "n = 8 (Al40In8N48)", "r²SCAN+rVV10": 5.6, "r²SCAN": 5.44, "PBEsol": 6.18, "LDA": 6.07}, {"member": "n = 16 (Al32In16N48)", "r²SCAN+rVV10": 5.8, "r²SCAN": 5.62, "PBEsol": 6.15, "LDA": 6.02}], "agreement": {"margin": 0.05, "all methods": {"on_each_member's_sign": {"agree": 4, "disagree": 0}, "on_each_pair's_order": {"agree": 3, "disagree": 0, "too_close_to_tell": 3}}, "r²SCAN against r²SCAN+rVV10": {"on_each_member's_sign": {"agree": 4, "disagree": 0}, "on_each_pair's_order": {"agree": 4, "disagree": 0, "too_close_to_tell": 2}, "mean_difference": -0.167, "mean_absolute_difference_as_percent_of_the_mean_size": 2.9, "mean_absolute_difference_in_changes_between_members_as_percent_of_their_mean_size": 13.9}, "PBEsol against r²SCAN+rVV10": {"on_each_member's_sign": {"agree": 4, "disagree": 0}, "on_each_pair's_order": {"agree": 3, "disagree": 0, "too_close_to_tell": 3}, "mean_difference": 0.655, "mean_absolute_difference_as_percent_of_the_mean_size": 11.4, "mean_absolute_difference_in_changes_between_members_as_percent_of_their_mean_size": 248.1}, "LDA against r²SCAN+rVV10": {"on_each_member's_sign": {"agree": 4, "disagree": 0}, "on_each_pair's_order": {"agree": 3, "disagree": 0, "too_close_to_tell": 3}, "mean_difference": 0.545, "mean_absolute_difference_as_percent_of_the_mean_size": 9.5, "mean_absolute_difference_in_changes_between_members_as_percent_of_their_mean_size": 263.3}}}, {"quantity": "the wurtzite phase's thickness coupling kt², in %", "methods_and_checks": ["DFT, for one domain at 0 K, from structures that the learned potential PET-MAD proposed. Each functional has its own relaxations. Against measurements, the coupling of stress-free cells in r²SCAN+rVV10 had errors of −4 to +94% (7 values) in AlN and its alloys."], "members": [{"member": "n = 0 (Al48N48)", "r²SCAN+rVV10": 11.6, "r²SCAN": 11.1, "PBEsol": 13.0, "LDA": 13.6}, {"member": "n = 4 (Al44In4N48)", "r²SCAN+rVV10": 10.7, "r²SCAN": 10.1, "PBEsol": 11.6, "LDA": 12.0}, {"member": "n = 8 (Al40In8N48)", "r²SCAN+rVV10": 9.7, "r²SCAN": 9.2, "PBEsol": 10.2, "LDA": 10.6}, {"member": "n = 16 (Al32In16N48)", "r²SCAN+rVV10": 9.1, "r²SCAN": 8.5, "PBEsol": 9.0, "LDA": 9.4}], "agreement": {"margin": 0.15, "all methods": {"on_each_member's_sign": {"agree": 4, "disagree": 0}, "on_each_pair's_order": {"agree": 6, "disagree": 0}}, "r²SCAN against r²SCAN+rVV10": {"on_each_member's_sign": {"agree": 4, "disagree": 0}, "on_each_pair's_order": {"agree": 6, "disagree": 0}, "mean_difference": -0.55, "mean_absolute_difference_as_percent_of_the_mean_size": 5.4, "mean_absolute_difference_in_changes_between_members_as_percent_of_their_mean_size": 4.7}, "PBEsol against r²SCAN+rVV10": {"on_each_member's_sign": {"agree": 4, "disagree": 0}, "on_each_pair's_order": {"agree": 6, "disagree": 0}, "mean_difference": 0.675, "mean_absolute_difference_as_percent_of_the_mean_size": 7.1, "mean_absolute_difference_in_changes_between_members_as_percent_of_their_mean_size": 57.6}, "LDA against r²SCAN+rVV10": {"on_each_member's_sign": {"agree": 4, "disagree": 0}, "on_each_pair's_order": {"agree": 6, "disagree": 0}, "mean_difference": 1.13, "mean_absolute_difference_as_percent_of_the_mean_size": 10.9, "mean_absolute_difference_in_changes_between_members_as_percent_of_their_mean_size": 64.7}}}, {"quantity": "the wurtzite phase's C33, in GPa", "methods_and_checks": ["DFT, for one domain at 0 K, from structures that the learned potential PET-MAD proposed. Each functional has its own relaxations. Against measurements, the stiffness of stress-free cells in r²SCAN+rVV10 had errors of −16 to +14% (19 values) in AlN and its alloys."], "members": [{"member": "n = 0 (Al48N48)", "r²SCAN+rVV10": 324.0, "r²SCAN": 325.0, "PBEsol": 295.0, "LDA": 308.0}, {"member": "n = 4 (Al44In4N48)", "r²SCAN+rVV10": 317.0, "r²SCAN": 317.0, "PBEsol": 291.0, "LDA": 305.0}, {"member": "n = 8 (Al40In8N48)", "r²SCAN+rVV10": 310.0, "r²SCAN": 310.0, "PBEsol": 288.0, "LDA": 302.0}, {"member": "n = 16 (Al32In16N48)", "r²SCAN+rVV10": 287.0, "r²SCAN": 287.0, "PBEsol": 271.0, "LDA": 286.0}], "agreement": {"margin": 1.5, "all methods": {"on_each_member's_sign": {"agree": 4, "disagree": 0}, "on_each_pair's_order": {"agree": 6, "disagree": 0}}, "r²SCAN against r²SCAN+rVV10": {"on_each_member's_sign": {"agree": 4, "disagree": 0}, "on_each_pair's_order": {"agree": 6, "disagree": 0}, "mean_difference": 0.25, "mean_absolute_difference_as_percent_of_the_mean_size": 0.1, "mean_absolute_difference_in_changes_between_members_as_percent_of_their_mean_size": 2.5}, "PBEsol against r²SCAN+rVV10": {"on_each_member's_sign": {"agree": 4, "disagree": 0}, "on_each_pair's_order": {"agree": 6, "disagree": 0}, "mean_difference": -23.2, "mean_absolute_difference_as_percent_of_the_mean_size": 7.5, "mean_absolute_difference_in_changes_between_members_as_percent_of_their_mean_size": 36.4}, "LDA against r²SCAN+rVV10": {"on_each_member's_sign": {"agree": 4, "disagree": 0}, "on_each_pair's_order": {"agree": 6, "disagree": 0}, "mean_difference": -9.25, "mean_absolute_difference_as_percent_of_the_mean_size": 3.0, "mean_absolute_difference_in_changes_between_members_as_percent_of_their_mean_size": 41.5}}}]}